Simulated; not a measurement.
{"property": "hyperfine couplings of a paramagnetic defect, as ESR and ENDOR would see them", "host": "wurtzite GaN", "formula": "GaN", "defect": "F on a site of N next to Fe on a site of Ga", "symbol": "F_N–Fe_Ga", "charge": 1, "spin_S": "2", "method": "Every coupling is calculated by DFT, and not measured, in the plane-wave PAW program VASP 6.6.1 (a patched build), with the tensors as in Szász, Hornos, Marsman and Gali (Phys. Rev. B 88, 075202). Each is under its method's name: the screened hybrid HSE06; DD-PBE0, an unscreened hybrid with a share of 1/ε∞ = 0.184 of exact exchange (with ε∞ from r²SCAN in our DFT code); the meta-GGA r²SCAN; or the GGA PBEsol. With less exact exchange a trapped carrier tends to spread further. The cell has 156 sites, on r²SCAN's lattice from our DFT code, with the Γ point alone, a cutoff of 405 eV and the PAW files F, Fe_pv, Ga_d_GW and N. The starting structure and the spin came from an earlier search over sites, shapes and spins, in r²SCAN and HSE06 in our DFT code. HSE06 relaxed it at that spin, aiming at forces under 0.05 eV/Å. Each method was then made self-consistent at that one structure and spin, from HSE06's orbitals. To show the one k-point's error, which is probably smaller in the hybrids, PBEsol was also run on a 2×2×2 Monkhorst–Pack mesh. The contact term includes VASP's perturbative term for the core's polarisation at F, Fe and N, which VASP finds with a GGA's potential in every method. It leaves out the frozen core's polarisation at Ga. No zero-field splitting is given, since this method can't give one for spins on heavier atoms or on separate anions. The calculation is scalar-relativistic, with no spin–orbit coupling, and so has no g shift and no orbital term. It has no vibrations either. Nuclear spins, moments and abundances are from EasySpin's table, after Stone (IAEA INDC(NDS)-0658 and 0650).", "lab_check": "For transition-metal guests' own nuclei, the method missed its check against 28 measured couplings: HSE06's median error in a coupling's size was 39%, with 8 within 30%. DD-PBE0's was 39%, r²SCAN's 51% and PBEsol's 48%. Even the 16 d³ and d⁵ ions of V to Fe, which have little orbital moment, were all too small in size in HSE06, by 30 to 57%. The 5 d⁷ and d⁸ ions of Co, Ni and Cu, whose orbital term is left out, were all too large, by 15 to 216%. For nuclei other than transition-metal guests' own, the method passed its check against 73 measured couplings of 45 centres: HSE06's median error in a coupling's size was 7%, with 65 within 30%. DD-PBE0's was 7%, r²SCAN's 10% and PBEsol's 19%. HSE06's median error in 16 measured quadrupole couplings' sizes was 8%, and 58 of 71 centres had the point group of their source's model. Signs weren't checked, and many of the measured values were read from abstracts or from others' tables. Another 8 measured centres have no finished calculation.", "known_error": "In tests in HSE06 on a few centres, the largest coupling of the atom with the most spin changed by up to 7% in a cell twice as large (5 centres, in SiC, AlN, Si₃N₄ and HfO₂), by up to 3% with a higher cutoff and finer grids (9 centres), and by under 1% when relaxed further (10). In the first two of those tests, weaker couplings changed by up to 11% and 6%. All of those were at the Γ point. For five more centres in smaller cells of InGaZnO₄, In₂O₃ and ZnO, three of them at a mean-value point, the higher cutoff and finer grids changed none by over 4%. In narrower gaps the spin reaches further, and the errors are larger: for Se⁺ in Si, in PBEsol, 512 sites on a mesh changed the nearest Si's coupling by about 20%, and a weaker one by over a factor of two. Each PAW file was tested on a few small radicals or free ions, against all-electron X2C in PySCF in the same functional, with the coupling's operator by our own code. Each isotope below has VASP's error in a for the worst test with s-like spin, and for the worst with pure p or d spin, whose a comes from polarisation alone, where there was such a test. Those errors are percentages of the all-electron HSE06 value, and a positive one lies on the side away from zero. With p or d spin, much of r²SCAN's and PBEsol's difference from HSE06 in a is this error in the core's treatment, so b and the atoms' spins compare the functionals more fairly. The field gradients weren't tested in that way. Quadrupole couplings of B, Zn, Ga, Ge and In may be somewhat off. Searching 61 defects again, with three times the random moves, found a lower state at 7 of their 183 stable charges (4%).", "definitions": "Couplings are for H = S·A·I, with the state's whole spin S, and include the sign of the isotope's magnetic moment. The isotropic part a is the contact term. The axial part b is half of the dipolar principal value of largest size, so an axial tensor has a + 2b along its axis and a − b across it. At g = 2, 28.0 MHz splits a line by 1 mT. Vzz is the electric field gradient's principal value of largest size, and η is |Vxx − Vyy|/|Vzz|. In the methods other than HSE06, b and Vzz are from the principal values whose axes lie nearest to HSE06's. An atom's spin is the net spin, in electrons, of all the space that is nearer to it than to any other atom, so a vacancy's is shared among its neighbours. The parts by angular momentum are those within its PAW sphere, which misses much of a diffuse orbital and can take in some of a neighbour's. Places are in Å from the defect's middle. They and the axes are in the Cartesian frame of the primitive cell below. A small v is a vacancy.", "notes": ["Spin lies in the d shell of Fe. Except in high-spin d⁵ and octahedral d³, the missing orbital term can change its couplings by up to a factor of three, or even their sign."], "structure_in_HSE06": {"in_words": "One F lies 0.33 Å from a 4-fold site of N, with 3 Ga at 2.09 to 2.14 Å and 1 Fe at 2.68 Å. One Fe lies 0.41 Å from a 4-fold site of Ga, with 3 N at 1.94 to 1.95 Å. Those two atoms are 2.68 Å apart.", "atoms_as_element_x_y_z_spin": ["F 1.10 -0.63 -0.43 0.00", "Fe -1.10 0.63 0.43 3.64", "N -2.43 -0.53 -0.37 0.09", "N -0.75 2.37 -0.37 0.09", "N -0.77 0.44 2.35 0.09", "Ga 0.84 -2.54 0.37 0.00", "Ga 2.62 0.54 0.38 0.00", "Ga 0.84 -0.48 -2.55 0.00"]}, "spin_on_all_atoms_by_element": {"HSE06": {"F": 0.0, "Fe": 3.64, "Ga": 0.06, "N": 0.3}, "DD-PBE0": {"F": 0.0, "Fe": 3.6, "Ga": 0.07, "N": 0.34}, "r²SCAN": {"F": 0.0, "Fe": 3.56, "Ga": 0.06, "N": 0.38}, "PBEsol": {"F": 0.0, "Fe": 3.46, "Ga": 0.08, "N": 0.47}, "PBEsol on the mesh": {"F": 0.0, "Fe": 3.43, "Ga": 0.1, "N": 0.47}}, "isotopes": {"¹⁹F": {"I": "1/2", "γ/2π_MHz/T": 40.078, "natural_abundance_percent": 100.0, "tests_on_radicals": {"with s-like spin": {"all_electron_a_in_HSE06_MHz": 999, "VASP's_error_percent": {"HSE06": -1, "r²SCAN": 7, "PBEsol": 0}}, "with pure p spin": {"all_electron_a_in_HSE06_MHz": 153, "VASP's_error_percent": {"HSE06": 32, "r²SCAN": 205, "PBEsol": 59}}, "VASP's_error_in_b_in_HSE06_percent": 1}}, "⁵⁷Fe": {"I": "1/2", "γ/2π_MHz/T": 1.379, "natural_abundance_percent": 2.119, "tests_on_radicals": {"with pure d spin": {"all_electron_a_in_HSE06_MHz": -40.0, "VASP's_error_percent": {"HSE06": -3, "r²SCAN": 23, "PBEsol": 2}}}}, "⁶⁹Ga": {"I": "3/2", "γ/2π_MHz/T": 10.248, "Q_barn": 0.171, "natural_abundance_percent": 60.108, "tests_on_radicals": {"with s-like spin": {"all_electron_a_in_HSE06_MHz": 1783, "VASP's_error_percent": {"HSE06": -1, "r²SCAN": -3, "PBEsol": 0}}, "with pure p spin": {"all_electron_a_in_HSE06_MHz": -310, "VASP's_error_percent": {"HSE06": 22, "r²SCAN": 31, "PBEsol": 5}}, "VASP's_error_in_b_in_HSE06_percent": -2}}, "¹⁴N": {"I": "1", "γ/2π_MHz/T": 3.078, "Q_barn": 0.02044, "natural_abundance_percent": 99.632, "tests_on_radicals": {"with s-like spin": {"all_electron_a_in_HSE06_MHz": 127, "VASP's_error_percent": {"HSE06": 2, "r²SCAN": 13, "PBEsol": 5}}, "with pure p spin": {"all_electron_a_in_HSE06_MHz": 26.2, "VASP's_error_percent": {"HSE06": 6, "r²SCAN": 67, "PBEsol": 22}}, "VASP's_error_in_b_in_HSE06_percent": 3}}}, "about_the_shells": "No symmetry was imposed on the runs. The approximate point group has those of the crystal's operations that keep the nearby atoms within 0.07 Å (0.2 Å in a flexible network, if its bonds match), and the main spins and their couplings within 15%, in HSE06 or on a mesh if one was run. Spins and tensors are averaged over it, since the supercell and its k-point often have less symmetry than the defect. Where they split like nuclei by more than that, the group found is too low. A shell is the nuclei of one element that lie about as far from the defect's middle and whose principal values match within about 5% of the largest, by symmetry or by chance. Its values are their mean, and its place, neighbours and axis are those of one of them. Only the defect's own atoms, those with the most spin and the most strongly coupled are given, and none that lies nearly as close to the defect's image in the next cell. The values are for one frozen structure, whose spin can be gathered on fewer atoms than ESR finds. A real centre that hops or tunnels between like distortions shows their average, and one on another of the host's sites may differ.", "approximate_point_group": "Cs", "shells": [{"nucleus": "¹⁹F", "count": 1, "role": "the defect's own", "place_Å": "1.10 -0.63 -0.44", "from_the_nearest_atom_with_the_most_spin_Å": 2.68, "neighbours": "3 Ga at 2.09 to 2.14 Å", "spin_on_each_atom": {"HSE06": -0.003, "DD-PBE0": -0.003, "r²SCAN": -0.004, "PBEsol": -0.004, "PBEsol on the mesh": -0.003}, "spin_in_its_sphere_in_HSE06": {"s": -0.001}, "isotropic_a_MHz": {"PBEsol": -58.4, "PBEsol on the mesh": -45.7}, "core's_part_of_a_in_HSE06_MHz": -0.61, "axial_b_MHz": {"HSE06": 2.13, "DD-PBE0": 2.14, "r²SCAN": 2.13, "PBEsol": 2.54, "PBEsol on the mesh": 2.07}, "principal_values_in_HSE06_MHz": [-28.7, -28.4, -22.2], "axis_of_b_in_HSE06": "0.82 -0.47 -0.34"}, {"nucleus": "⁵⁷Fe", "count": 1, "role": "the defect's own and the one with the most spin in HSE06", "place_Å": "-1.10 0.63 0.44", "neighbours": "3 N at 1.94 to 1.95 Å", "spin_on_each_atom": {"HSE06": 3.639, "DD-PBE0": 3.598, "r²SCAN": 3.556, "PBEsol": 3.457, "PBEsol on the mesh": 3.429}, "spin_in_its_sphere_in_HSE06": {"s": 0.017, "p": 0.063, "d": 3.478}, "isotropic_a_MHz": {"HSE06": -16.8, "DD-PBE0": -16.1, "r²SCAN": -12.8, "PBEsol": -12.9, "PBEsol on the mesh": -12.9}, "core's_part_of_a_in_HSE06_MHz": -29.7, "axial_b_MHz": {"HSE06": -5.11, "DD-PBE0": -4.92, "r²SCAN": -4.2, "PBEsol": -3.86, "PBEsol on the mesh": -4.14}, "principal_values_in_HSE06_MHz": [-27.0, -11.7, -11.7], "axis_of_b_in_HSE06": "0.82 -0.47 -0.33"}, {"nucleus": "⁶⁹Ga", "count": 2, "place_Å": "0.82 3.21 0.32", "from_the_nearest_atom_with_the_most_spin_Å": 3.22, "neighbours": "4 N at 1.91 to 1.96 Å", "spin_on_each_atom": {"HSE06": 0.01, "DD-PBE0": 0.011, "r²SCAN": 0.011, "PBEsol": 0.014, "PBEsol on the mesh": 0.015}, "spin_in_its_sphere_in_HSE06": {"s": 0.003, "p": 0.005, "d": 0.003}, "isotropic_a_MHz": {"HSE06": 15.3, "DD-PBE0": 16.3, "r²SCAN": 17.3, "PBEsol": 19.1, "PBEsol on the mesh": 21.1}, "axial_b_MHz": {"HSE06": 1.1, "DD-PBE0": 1.16, "r²SCAN": 1.21, "PBEsol": 1.42, "PBEsol on the mesh": 1.37}, "principal_values_in_HSE06_MHz": [17.5, 14.5, 13.8], "axis_of_b_in_HSE06": "0.82 0.50 0.28", "quadrupole_coupling_eQVzz/h_MHz": {"HSE06": 8.11, "DD-PBE0": 7.93, "r²SCAN": 7.51, "PBEsol": 6.95, "PBEsol on the mesh": 7.19}, "η_in_HSE06": 0.82}, {"nucleus": "⁶⁹Ga", "count": 2, "place_Å": "-0.76 2.30 -2.29", "from_the_nearest_atom_with_the_most_spin_Å": 3.21, "neighbours": "4 N at 1.92 to 1.96 Å", "spin_on_each_atom": {"HSE06": 0.009, "DD-PBE0": 0.009, "r²SCAN": 0.01, "PBEsol": 0.012, "PBEsol on the mesh": 0.013}, "spin_in_its_sphere_in_HSE06": {"s": 0.003, "p": 0.005, "d": 0.003}, "isotropic_a_MHz": {"HSE06": 13.4, "DD-PBE0": 14.2, "r²SCAN": 14.7, "PBEsol": 15.9, "PBEsol on the mesh": 17.8}, "axial_b_MHz": {"HSE06": 1.13, "DD-PBE0": 1.19, "r²SCAN": 1.24, "PBEsol": 1.46, "PBEsol on the mesh": 1.42}, "principal_values_in_HSE06_MHz": [15.6, 12.6, 11.8], "axis_of_b_in_HSE06": "-0.03 -0.04 1.00", "quadrupole_coupling_eQVzz/h_MHz": {"HSE06": 6.24, "DD-PBE0": 6.06, "r²SCAN": 5.64, "PBEsol": 5.16, "PBEsol on the mesh": 5.2}, "η_in_HSE06": 0.39}, {"nucleus": "⁶⁹Ga", "count": 1, "place_Å": "0.82 -0.47 2.90", "from_the_nearest_atom_with_the_most_spin_Å": 3.31, "neighbours": "4 N at 1.91 to 1.95 Å", "spin_on_each_atom": {"HSE06": 0.009, "DD-PBE0": 0.009, "r²SCAN": 0.01, "PBEsol": 0.013, "PBEsol on the mesh": 0.013}, "spin_in_its_sphere_in_HSE06": {"s": 0.003, "p": 0.005, "d": 0.002}, "isotropic_a_MHz": {"HSE06": 12.5, "DD-PBE0": 13.3, "r²SCAN": 13.3, "PBEsol": 14.5, "PBEsol on the mesh": 16.6}, "axial_b_MHz": {"HSE06": 1.0, "DD-PBE0": 1.06, "r²SCAN": 1.12, "PBEsol": 1.41, "PBEsol on the mesh": 1.35}, "principal_values_in_HSE06_MHz": [14.5, 11.7, 11.3], "axis_of_b_in_HSE06": "0.82 -0.47 0.33", "quadrupole_coupling_eQVzz/h_MHz": {"HSE06": -9.47, "DD-PBE0": -9.16, "r²SCAN": -8.57, "PBEsol": -7.47, "PBEsol on the mesh": -7.83}, "η_in_HSE06": 0.77}, {"nucleus": "⁶⁹Ga", "count": 2, "place_Å": "-2.36 3.22 0.31", "from_the_nearest_atom_with_the_most_spin_Å": 2.88, "neighbours": "4 N at 1.94 to 1.96 Å", "spin_on_each_atom": {"HSE06": 0.001, "DD-PBE0": 0.001, "r²SCAN": 0.001, "PBEsol": 0.004, "PBEsol on the mesh": 0.004}, "spin_in_its_sphere_in_HSE06": {"s": 0.002, "p": 0.002, "d": 0.001}, "isotropic_a_MHz": {"HSE06": 9.12, "DD-PBE0": 9.58, "r²SCAN": 9.68, "PBEsol": 10.5, "PBEsol on the mesh": 11.3}, "axial_b_MHz": {"HSE06": 0.82, "DD-PBE0": 0.87, "r²SCAN": 0.89, "PBEsol": 1.18, "PBEsol on the mesh": 1.14}, "principal_values_in_HSE06_MHz": [10.8, 8.54, 8.04], "axis_of_b_in_HSE06": "0.76 -0.60 -0.26", "quadrupole_coupling_eQVzz/h_MHz": {"HSE06": 3.43, "DD-PBE0": 3.32, "r²SCAN": 3.19, "PBEsol": 2.74, "PBEsol on the mesh": 2.98}, "η_in_HSE06": 0.62}, {"nucleus": "⁶⁹Ga", "count": 2, "place_Å": "-0.76 2.29 2.93", "from_the_nearest_atom_with_the_most_spin_Å": 3.01, "neighbours": "4 N at 1.94 to 1.95 Å", "spin_on_each_atom": {"HSE06": 0.008, "DD-PBE0": 0.008, "r²SCAN": 0.009, "PBEsol": 0.012, "PBEsol on the mesh": 0.012}, "spin_in_its_sphere_in_HSE06": {"s": 0.002, "p": 0.003, "d": 0.003}, "isotropic_a_MHz": {"HSE06": 8.55, "DD-PBE0": 9.2, "r²SCAN": 9.69, "PBEsol": 11.4, "PBEsol on the mesh": 11.9}, "axial_b_MHz": {"HSE06": 0.87, "DD-PBE0": 0.92, "r²SCAN": 0.94, "PBEsol": 1.13, "PBEsol on the mesh": 1.09}, "principal_values_in_HSE06_MHz": [10.3, 8.18, 7.18], "axis_of_b_in_HSE06": "0.01 0.90 0.44", "quadrupole_coupling_eQVzz/h_MHz": {"HSE06": -2.73, "DD-PBE0": -2.7, "r²SCAN": -2.66, "PBEsol": -2.76, "PBEsol on the mesh": -2.83}, "η_in_HSE06": 0.14}, {"nucleus": "¹⁴N", "count": 1, "place_Å": "-0.77 0.44 2.35", "from_the_nearest_atom_with_the_most_spin_Å": 1.95, "neighbours": "3 Ga at 1.91 to 1.94 Å and 1 Fe at 1.95 Å", "spin_on_each_atom": {"HSE06": 0.09, "DD-PBE0": 0.099, "r²SCAN": 0.116, "PBEsol": 0.139, "PBEsol on the mesh": 0.135}, "spin_in_its_sphere_in_HSE06": {"s": 0.003, "p": 0.043}, "isotropic_a_MHz": {"HSE06": 2.14, "DD-PBE0": 2.16, "r²SCAN": 3.51, "PBEsol": 1.8, "PBEsol on the mesh": 2.06}, "core's_part_of_a_in_HSE06_MHz": -0.87, "axial_b_MHz": {"HSE06": 0.51, "DD-PBE0": 0.55, "r²SCAN": 0.63, "PBEsol": 0.65, "PBEsol on the mesh": 0.64}, "principal_values_in_HSE06_MHz": [3.17, 1.9, 1.36], "axis_of_b_in_HSE06": "0.17 -0.10 0.98", "quadrupole_coupling_eQVzz/h_MHz": {"HSE06": -1.21, "DD-PBE0": -1.18, "r²SCAN": -1.12, "PBEsol": -1.03, "PBEsol on the mesh": -1.06}, "η_in_HSE06": 0.08}], "agreement_between_methods": {"about": "Each is against HSE06. The overlap is 1 − Σ|s − s′|/Σ(|s| + |s′|) over all atoms, and is 1 where their spins are the same. The counts and the mean are over the shells above that have a principal value of 5 MHz or more in HSE06, and the mean is of the changes' sizes, in the principal value whose axis lies nearest to that of HSE06's largest.", "DD-PBE0": {"overlap_of_the_atoms'_spins": 0.99, "shells_with_the_same_sign_of_a": "7 of 7", "same_strongest_shell": true, "mean_change_in_the_largest_principal_value_percent": 7}, "r²SCAN": {"overlap_of_the_atoms'_spins": 0.97, "shells_with_the_same_sign_of_a": "7 of 7", "same_strongest_shell": true, "mean_change_in_the_largest_principal_value_percent": 19}, "PBEsol": {"overlap_of_the_atoms'_spins": 0.95, "shells_with_the_same_sign_of_a": "7 of 7", "same_strongest_shell": true, "mean_change_in_the_largest_principal_value_percent": 36}}, "host_crystal": {"space_group": "P6_3mc", "primitive_cell_Å": ["3.1839 0.0000 0.0000", "-1.5920 2.7574 0.0000", "0.0000 0.0000 5.1846"], "supercell_matrix": [[3, -1, 1], [-2, -3, 2], [1, -2, -2]], "nearest_image_Å": 12.6}, "run_times": ["a rough start in PBEsol or PBEsol+U, an HSE06 relaxation, and the couplings in HSE06 and then in the three other methods, and in PBEsol on a mesh, in VASP (156 atoms): 7,403 s on 32 vCPUs (AMD EPYC)."]}